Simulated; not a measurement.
{"formula": "LiSbF6", "space_group": "R-3", "property": "elastic stiffness", "method": {"name": "r²SCAN, from the stresses under strains of about 1% with the atoms relaxed, at 0 K", "program": "dft", "known_error": "In our tests of r²SCAN on semiconductors and insulators without moments, the bulk modulus was typically 6% from the measured one (167 crystals), and the shear modulus 4%, mostly too high (57)."}, "notes": ["The constants are the independent ones, in Voigt's notation, with x along a and y in the plane of a and b.", "The first three moduli are a polycrystal's, as Hill's means of Reuss's and Voigt's bounds, and they give the sound speeds and the Debye temperature. The hydrostatic bulk modulus is a single crystal's, in the limit of zero pressure. The minimum conductivity is Cahill's estimate of what vibrations alone would carry in the same solid fully disordered, at high temperature, and isn't the crystal's.", "An elastically stable crystal can still have unstable vibrations.", "The values leave out spin–orbit coupling.", "The remaining notes are on the crystal's structure and ground state.", "The gap of a halide in r²SCAN is typically 25 to 35% too narrow, by our tests."], "caution": "The crystal's structure or ground state is in some doubt; see the notes after the results.", "values": {"bulk_modulus_GPa": 18.5, "shear_modulus_GPa": 20.2, "young_modulus_GPa": 44.4, "poisson_ratio": 0.1, "elastically_stable": true, "elastic_constants_GPa": {"C11": 37.4, "C12": -5.1, "C13": 15.2, "C33": 62.8, "C44": 25.4, "C14": -7.1, "C15": -0.1}, "density_g_per_cm3": 3.96, "hydrostatic_bulk_modulus_GPa": 16.1, "bulk_modulus_bounds_GPa": [16.1, 20.9], "shear_modulus_bounds_GPa": [18.5, 21.9], "universal_anisotropy_index": 1.2, "bulk_over_shear_modulus": 0.92, "young_moduli_along_x_y_z_GPa": [30.3, 30.3, 48.5], "linear_compressibilities_along_x_y_z_per_TPa": [30.4, 30.4, 1.21], "longitudinal_sound_speed_km_per_s": 3.39, "transverse_sound_speed_km_per_s": 2.26, "mean_sound_speed_km_per_s": 2.47, "debye_temperature_K": 315, "minimum_lattice_thermal_conductivity_W_per_m_K": 0.81}, "structure": {"cell": {"a": 5.09, "c": 13.609}, "sites": [["Li", "3a", 0, 0, 0], ["Sb", "3b", 0, 0, 0.5], ["F", "18f", 0.0113, 0.3856, 0.2471]], "relaxed_in": "r²SCAN", "starting_structure": "a calculated one from the Materials Project"}, "ground_state": {"method": "r²SCAN", "program": "dft", "energy_above_hull_meV_per_atom": 0, "magnetic_order": "none"}, "notes_on_the_results": {"notes": ["The remaining notes are on the crystal's structure and ground state.", "Learned potentials relaxed some other structures of this formula and put them higher, and DFT didn't calculate them, so one may still be lower."]}, "run_times": {"this_property": ["r²SCAN relaxation in a fixed cell for the elastic constants, 4 runs (8 atoms, 6×6×6 k-mesh): from 10 s (4 steps) to 14 s (3 steps) on 16 vCPUs (AMD EPYC), summing to 44 s.", "r²SCAN relaxation in a fixed cell for the elastic constants (8 atoms, 6×6×6 k-mesh, 1 step): 11 s on 4 vCPUs (AMD EPYC).", "Together these used 12 vCPU-minutes."]}}